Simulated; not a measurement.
{"formula": "AuIrS4", "space_group": "P2/m", "property": "band gap", "method": {"name": "HSE06, without phonons or spin–orbit coupling, but for the values that name the coupling", "program": "dft", "known_error": "In our tests on nine compounds of Pd, Pt or Ir without moments, none an oxide, fluoride or chloride, HSE06 missed the measured gap by 0.3 eV on average, either way."}, "notes": ["In our tests on eight semiconductors of Ru or Ir, HSE06's gaps were 0.3 eV wider than measured on average, and r²SCAN's were the nearer in six.", "HSE06's band edges were sought on its k-mesh, at points where the ground state's bands lie at or near their edges, and where its own levels pointed to a narrower gap. So a place that symmetry doesn't fix is usually taken from those bands, and is only rough.", "The change that spin–orbit coupling makes to the gap is from HSE06 made self-consistent with it.", "Coordinates of k are in the reciprocal axes of the conventional cell."], "structure": {"cell": {"a": 4.545, "b": 3.564, "c": 7.016, "beta": 91.59}, "sites": [["Au", "1a", 0, 0, 0], ["Ir", "1f", 0, 0.5, 0.5], ["S", "2m", 0.3108, 0, 0.4078], ["S", "2n", 0.1973, 0.5, 0.8167]], "relaxed_in": "r²SCAN", "starting_structure": "a guess, made by putting other elements into another crystal's structure, and relaxing or resizing it with learned potentials"}, "values": {"band_gap_eV": 1.13, "gap_type": "indirect", "valence_top_at": "zone-boundary point k = (0.5, 0, −0.5)", "conduction_bottom_at": "near k = (0.33, 0.25, −0.33)", "least_direct_gap_eV": 1.56, "least_direct_gap_at": "near k = (0.31, 0.19, −0.44)", "band_gap_with_spin_orbit_eV": 1.17, "least_direct_gap_with_spin_orbit_eV": 1.59}, "ground_state": {"method": "r²SCAN", "program": "dft", "energy_above_hull_meV_per_atom": 0, "band_gap_eV": 0.62, "band_gap_with_spin_orbit_eV": 0.65, "magnetic_order": "none"}, "run_times": {"this_property": ["HSE06 single point with band energies, 2 runs (6 atoms): 11 s (32 k-points, bands at 2 k-points) and 24 s (128 k-points, bands at 4 k-points) on 16 vCPUs (Intel Xeon).", "HSE06+SOC single point with band energies (6 atoms, 32 k-points, bands at 2 k-points): 50 s on 16 vCPUs (Intel Xeon).", "Together these used 23 vCPU-minutes."]}}